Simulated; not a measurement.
{"material": "amorphous Y₀.₉Ca₀.₁O₁.₄₅ on GaN", "family": "amorphous insulators on GaN and silicon carbide", "design": {"channel": "GaN", "host": "Y", "guest": "Ca", "share": 0.1, "nitrogen": 0}, "what": "one periodic stack of amorphous Y₀.₉Ca₀.₁O₁.₄₅ and GaN(0001), with two interfaces", "formula": "Ca4Ga120Y38H18N120O70", "method": "Quenched from the melt with the learned potential PET-MAD, and partly relaxed in r²SCAN with the channel's inner planes held. The barriers use this stack's line-up, HSE06 edges for the channel, and dielectric-dependent PBE0 edges for the vibrating glass. The channel is two mirrored halves, whose backs are capped with hydrogen and face each other across a gap.", "check_against_measurements": {"summary": "Barriers for holes were compared with 18 photoemission values from three groups, mostly of simple oxides on GaN. A change of insulator within one group's values was 0.63 eV off, against 1.03 eV for predicting no change, but among the metal oxides alone it was hardly better than predicting no change. Barriers for electrons failed the same check (1.6 eV off, no better than no change), and oxynitrides, the interface's own dipole and the other properties are unchecked.", "properties": {"barrier for holes": {"bar": "missed, with an error in a change of 0.63 eV, where 0.5 was allowed and predicting no change gives 1.03", "least_change_taken_as_resolved": "0.65 eV"}}, "failed": {"barrier for electrons": "an error in a change of 1.63 eV, against a bar of 0.50 and 1.60 for predicting no change"}}, "known_limit": "Against 12 measured cases on GaN and SiC, ten of this method's conduction edges were within about 0.8 eV, as often high as low. MgO's was about 3 eV too low, and that of an oxide of Al and Ti 1.5 eV too high. So a change in the barrier for electrons between insulators was no better than predicting none.", "caveats": ["By our own rule, a cell is partly crystallised if its cations' strongest Bragg peak is over half a perfect crystal's. Glassy ones have 0.15 to 0.4 of it, and some lie between.", "The hybrid's gaps of these glasses can miss those of real films by about 2 eV either way. Silica's is 9.9 eV against a measured 8.9 (Afanas'ev and Stesmans, 2000), and MgO's barriers on GaN are 2.3 eV for holes and 0.1 for electrons, against a measured 1.2 and 2.8 (Supardan and colleagues, 2019)."], "quench_ps": 13.8, "partly_crystallised": false, "strongest_bragg_peak_of_the_cations": 0.312, "barriers_ev": {"electrons": 1.485, "holes": 0.842}, "r2scan_gap_at_one_k_point_ev": 2.056, "largest_force_left_ev_angstrom": 0.122, "structure_from_learned_potential": {"lattice_angstrom": [[9.567, 5.524, 0.0], [-9.567, 5.524, 0.0], [0.0, 0.0, 47.031]], "sites_fractional": [["Ga", 0.011, 0.5019, 0.5992], ["Ga", 0.167, 0.8338, 0.599], ["Ga", 0.9912, 0.9901, 0.5974], ["Ga", 0.163, 0.3259, 0.5957], ["Ga", 0.34, 0.6804, 0.596], ["Ga", 0.3355, 0.1672, 0.5894], ["Ga", 0.4933, 0.4997, 0.5984], ["Ga", 0.6701, 0.8338, 0.5878], ["Ga", 0.514, 0.0071, 0.5976], ["Ga", 0.6681, 0.3388, 0.5965], ["Ga", 0.8427, 0.667, 0.598], ["Ga", 0.8354, 0.1709, 0.6], ["N", 0.1705, 0.6722, 0.5829], ["N", 0.3398, 0.0005, 0.5844], ["N", 0.1629, 0.1583, 0.5827], ["N", 0.3296, 0.5027, 0.5837], ["N", 0.506, 0.8397, 0.581], ["N", 0.4987, 0.3382, 0.5821], ["N", 0.6688, 0.6636, 0.584], ["N", 0.8337, 0.0053, 0.5821], ["N", 0.6729, 0.1738, 0.5831], ["N", 0.8407, 0.5001, 0.5835], ["N", 0.0033, 0.8333, 0.5828], ["N", 1.0, 0.3317, 0.5833], ["Ga", 0.1659, 0.6667, 0.5418], ["Ga", 0.3336, 0.9974, 0.5414], ["Ga", 0.1646, 0.1656, 0.5406], ["Ga", 0.3327, 0.5005, 0.5419], ["Ga", 0.4987, 0.8339, 0.5398], ["Ga", 0.5017, 0.3355, 0.5405], ["Ga", 0.6673, 0.6638, 0.5411], ["Ga", 0.8355, 0.0037, 0.5406], ["Ga", 0.6683, 0.1678, 0.542], ["Ga", 0.8354, 0.4999, 0.5421], ["Ga", 0.0007, 0.833, 0.5418], ["Ga", 0.999, 0.3336, 0.542], ["N", 0.0, 0.5, 0.5278], ["N", 0.1667, 0.8333, 0.5278], ["N", 0.0, 0.0, 0.5278], ["N", 0.1667, 0.3333, 0.5278], ["N", 0.3333, 0.6667, 0.5278], ["N", 0.3333, 0.1667, 0.5278], ["N", 0.5, 0.5, 0.5278], ["N", 0.6667, 0.8333, 0.5278], ["N", 0.5, 0.0, 0.5278], ["N", 0.6667, 0.3333, 0.5278], ["N", 0.8333, 0.6667, 0.5278], ["N", 0.8333, 0.1667, 0.5278], ["Ga", 0.0, 0.5, 0.4861], ["Ga", 0.1667, 0.8333, 0.4861], ["Ga", 0.0, 0.0, 0.4861], ["Ga", 0.1667, 0.3333, 0.4861], ["Ga", 0.3333, 0.6667, 0.4861], ["Ga", 0.3333, 0.1667, 0.4861], ["Ga", 0.5, 0.5, 0.4861], ["Ga", 0.6667, 0.8333, 0.4861], ["Ga", 0.5, 0.0, 0.4861], ["Ga", 0.6667, 0.3333, 0.4861], ["Ga", 0.8333, 0.6667, 0.4861], ["Ga", 0.8333, 0.1667, 0.4861], ["N", 0.1667, 0.6667, 0.4725], ["N", 0.3333, 1.0, 0.4725], ["N", 0.1667, 0.1667, 0.4725], ["N", 0.3333, 0.5, 0.4725], ["N", 0.5, 0.8333, 0.4725], ["N", 0.5, 0.3333, 0.4725], ["N", 0.6667, 0.6667, 0.4725], ["N", 0.8333, 1.0, 0.4725], ["N", 0.6667, 0.1667, 0.4725], ["N", 0.8333, 0.5, 0.4725], ["N", 0.0, 0.8333, 0.4725], ["N", 1.0, 0.3333, 0.4725], ["Ga", 0.1667, 0.6667, 0.4309], ["Ga", 0.3333, 1.0, 0.4309], ["Ga", 0.1667, 0.1667, 0.4309], ["Ga", 0.3333, 0.5, 0.4309], ["Ga", 0.5, 0.8333, 0.4309], ["Ga", 0.5, 0.3333, 0.4309], ["Ga", 0.6667, 0.6667, 0.4309], ["Ga", 0.8333, 1.0, 0.4309], ["Ga", 0.6667, 0.1667, 0.4309], ["Ga", 0.8333, 0.5, 0.4309], ["Ga", 0.0, 0.8333, 0.4309], ["Ga", 1.0, 0.3333, 0.4309], ["N", 0.0, 0.5, 0.4173], ["N", 0.1667, 0.8333, 0.4173], ["N", 0.0, 0.0, 0.4173], ["N", 0.1667, 0.3333, 0.4173], ["N", 0.3333, 0.6667, 0.4173], ["N", 0.3333, 0.1667, 0.4173], ["N", 0.5, 0.5, 0.4173], ["N", 0.6667, 0.8333, 0.4173], ["N", 0.5, 0.0, 0.4173], ["N", 0.6667, 0.3333, 0.4173], ["N", 0.8333, 0.6667, 0.4173], ["N", 0.8333, 0.1667, 0.4173], ["Ga", 0.0, 0.5, 0.3757], ["Ga", 0.1667, 0.8333, 0.3757], ["Ga", 0.0, 0.0, 0.3757], ["Ga", 0.1667, 0.3333, 0.3757], ["Ga", 0.3333, 0.6667, 0.3757], ["Ga", 0.3333, 0.1667, 0.3757], ["Ga", 0.5, 0.5, 0.3757], ["Ga", 0.6667, 0.8333, 0.3757], ["Ga", 0.5, 0.0, 0.3757], ["Ga", 0.6667, 0.3333, 0.3757], ["Ga", 0.8333, 0.6667, 0.3757], ["Ga", 0.8333, 0.1667, 0.3757], ["N", 0.1667, 0.6667, 0.3621], ["N", 0.3333, 1.0, 0.3621], ["N", 0.1667, 0.1667, 0.3621], ["N", 0.3333, 0.5, 0.3621], ["N", 0.5, 0.8333, 0.3621], ["N", 0.5, 0.3333, 0.3621], ["N", 0.6667, 0.6667, 0.3621], ["N", 0.8333, 1.0, 0.3621], ["N", 0.6667, 0.1667, 0.3621], ["N", 0.8333, 0.5, 0.3621], ["N", 0.0, 0.8333, 0.3621], ["N", 1.0, 0.3333, 0.3621], ["H", 0.3333, 1.0, 0.3404], ["H", 0.1667, 0.1667, 0.3404], ["H", 0.3333, 0.5, 0.3404], ["H", 0.5, 0.8333, 0.3404], ["H", 0.6667, 0.6667, 0.3404], ["H", 0.6667, 0.1667, 0.3404], ["H", 0.8333, 0.5, 0.3404], ["H", 0.0, 0.8333, 0.3404], ["H", 1.0, 0.3333, 0.3404], ["Ga", 0.0024, 0.4965, 0.9967], ["Ga", 0.1593, 0.829, 0.998], ["Ga", 0.002, 0.0028, 0.0008], ["Ga", 0.1605, 0.3365, 0.0026], ["Ga", 0.3358, 0.6739, 0.9987], ["Ga", 0.3354, 0.1623, 0.0146], ["Ga", 0.4863, 0.4925, 0.0001], ["Ga", 0.6733, 0.8294, 0.9961], ["Ga", 0.4979, 0.9971, 0.9998], ["Ga", 0.6575, 0.3297, 0.9999], ["Ga", 0.8279, 0.6553, 0.9985], ["Ga", 0.8242, 0.1663, 0.9975], ["N", 0.1652, 0.6671, 0.0126], ["N", 0.3275, 0.9905, 0.015], ["N", 0.1685, 0.1683, 0.0153], ["N", 0.3285, 0.5043, 0.0142], ["N", 0.508, 0.8345, 0.0125], ["N", 0.4975, 0.3355, 0.0166], ["N", 0.661, 0.6574, 0.0121], ["N", 0.8334, 0.0022, 0.012], ["N", 0.661, 0.1651, 0.0136], ["N", 0.8322, 0.4927, 0.0124], ["N", 0.9928, 0.8295, 0.0125], ["N", 0.9903, 0.3283, 0.0139], ["Ga", 0.1662, 0.6656, 0.0542], ["Ga", 0.3326, 0.9934, 0.0569], ["Ga", 0.163, 0.1669, 0.0572], ["Ga", 0.3334, 0.5016, 0.0554], ["Ga", 0.5018, 0.8327, 0.0542], ["Ga", 0.5044, 0.3383, 0.0576], ["Ga", 0.6667, 0.6665, 0.0542], ["Ga", 0.8319, 0.0003, 0.0541], ["Ga", 0.6667, 0.1667, 0.0548], ["Ga", 0.8345, 0.4994, 0.0542], ["Ga", 0.9989, 0.8321, 0.0545], ["Ga", 0.997, 0.333, 0.0549], ["N", 0.0, 0.5, 0.0688], ["N", 0.1667, 0.8333, 0.0688], ["N", 0.0, 0.0, 0.0688], ["N", 0.1667, 0.3333, 0.0688], ["N", 0.3333, 0.6667, 0.0688], ["N", 0.3333, 0.1667, 0.0688], ["N", 0.5, 0.5, 0.0688], ["N", 0.6667, 0.8333, 0.0688], ["N", 0.5, 0.0, 0.0688], ["N", 0.6667, 0.3333, 0.0688], ["N", 0.8333, 0.6667, 0.0688], ["N", 0.8333, 0.1667, 0.0688], ["Ga", 0.0, 0.5, 0.1104], ["Ga", 0.1667, 0.8333, 0.1104], ["Ga", 0.0, 0.0, 0.1104], ["Ga", 0.1667, 0.3333, 0.1104], ["Ga", 0.3333, 0.6667, 0.1104], ["Ga", 0.3333, 0.1667, 0.1104], ["Ga", 0.5, 0.5, 0.1104], ["Ga", 0.6667, 0.8333, 0.1104], ["Ga", 0.5, 0.0, 0.1104], ["Ga", 0.6667, 0.3333, 0.1104], ["Ga", 0.8333, 0.6667, 0.1104], ["Ga", 0.8333, 0.1667, 0.1104], ["N", 0.1667, 0.6667, 0.1241], ["N", 0.3333, 1.0, 0.1241], ["N", 0.1667, 0.1667, 0.1241], ["N", 0.3333, 0.5, 0.1241], ["N", 0.5, 0.8333, 0.1241], ["N", 0.5, 0.3333, 0.1241], ["N", 0.6667, 0.6667, 0.1241], ["N", 0.8333, 1.0, 0.1241], ["N", 0.6667, 0.1667, 0.1241], ["N", 0.8333, 0.5, 0.1241], ["N", 0.0, 0.8333, 0.1241], ["N", 1.0, 0.3333, 0.1241], ["Ga", 0.1667, 0.6667, 0.1657], ["Ga", 0.3333, 1.0, 0.1657], ["Ga", 0.1667, 0.1667, 0.1657], ["Ga", 0.3333, 0.5, 0.1657], ["Ga", 0.5, 0.8333, 0.1657], ["Ga", 0.5, 0.3333, 0.1657], ["Ga", 0.6667, 0.6667, 0.1657], ["Ga", 0.8333, 1.0, 0.1657], ["Ga", 0.6667, 0.1667, 0.1657], ["Ga", 0.8333, 0.5, 0.1657], ["Ga", 0.0, 0.8333, 0.1657], ["Ga", 1.0, 0.3333, 0.1657], ["N", 0.0, 0.5, 0.1793], ["N", 0.1667, 0.8333, 0.1793], ["N", 0.0, 0.0, 0.1793], ["N", 0.1667, 0.3333, 0.1793], ["N", 0.3333, 0.6667, 0.1793], ["N", 0.3333, 0.1667, 0.1793], ["N", 0.5, 0.5, 0.1793], ["N", 0.6667, 0.8333, 0.1793], ["N", 0.5, 0.0, 0.1793], ["N", 0.6667, 0.3333, 0.1793], ["N", 0.8333, 0.6667, 0.1793], ["N", 0.8333, 0.1667, 0.1793], ["Ga", 0.0, 0.5, 0.2209], ["Ga", 0.1667, 0.8333, 0.2209], ["Ga", 0.0, 0.0, 0.2209], ["Ga", 0.1667, 0.3333, 0.2209], ["Ga", 0.3333, 0.6667, 0.2209], ["Ga", 0.3333, 0.1667, 0.2209], ["Ga", 0.5, 0.5, 0.2209], ["Ga", 0.6667, 0.8333, 0.2209], ["Ga", 0.5, 0.0, 0.2209], ["Ga", 0.6667, 0.3333, 0.2209], ["Ga", 0.8333, 0.6667, 0.2209], ["Ga", 0.8333, 0.1667, 0.2209], ["N", 0.1667, 0.6667, 0.2345], ["N", 0.3333, 1.0, 0.2345], ["N", 0.1667, 0.1667, 0.2345], ["N", 0.3333, 0.5, 0.2345], ["N", 0.5, 0.8333, 0.2345], ["N", 0.5, 0.3333, 0.2345], ["N", 0.6667, 0.6667, 0.2345], ["N", 0.8333, 1.0, 0.2345], ["N", 0.6667, 0.1667, 0.2345], ["N", 0.8333, 0.5, 0.2345], ["N", 0.0, 0.8333, 0.2345], ["N", 1.0, 0.3333, 0.2345], ["H", 0.3333, 1.0, 0.2562], ["H", 0.1667, 0.1667, 0.2562], ["H", 0.3333, 0.5, 0.2562], ["H", 0.5, 0.8333, 0.2562], ["H", 0.6667, 0.6667, 0.2562], ["H", 0.6667, 0.1667, 0.2562], ["H", 0.8333, 0.5, 0.2562], ["H", 0.0, 0.8333, 0.2562], ["H", 1.0, 0.3333, 0.2562], ["Y", 0.9739, 0.1535, 0.9368], ["Y", 0.5434, 0.5773, 0.8668], ["O", 0.6343, 0.3392, 0.634], ["O", 0.4726, 0.5021, 0.6368], ["Y", 0.6318, 0.5032, 0.9354], ["O", 0.2164, 0.7082, 0.6933], ["O", 0.1279, 0.0551, 0.7781], ["O", 0.7366, 0.0464, 0.8191], ["Y", 0.6478, 0.8233, 0.9155], ["Y", 0.2713, 0.5114, 0.6506], ["Y", 0.2965, 0.2269, 0.8845], ["O", 0.9595, 0.4531, 0.8746], ["Y", 0.7571, 0.6982, 0.7222], ["Ca", 0.9374, 0.2671, 0.717], ["Y", 0.4821, 0.0466, 0.7229], ["O", 0.4369, 0.4435, 0.9619], ["O", 0.9487, 0.9036, 0.8244], ["O", 0.1532, 0.3174, 0.9645], ["Y", 0.678, 0.2146, 0.6629], ["O", 0.8528, 0.1631, 0.7601], ["O", 0.9836, 0.7674, 0.7127], ["O", 0.832, 0.6269, 0.9591], ["O", 0.4441, 0.6096, 0.8043], ["O", 0.3108, 0.4194, 0.862], ["Y", 0.53, 0.5301, 0.7724], ["O", 0.17, 0.5435, 0.8168], ["O", 0.0279, 0.7643, 0.9034], ["O", 0.5193, 0.3602, 0.8744], ["O", 0.1638, 0.2997, 0.6342], ["O", 0.472, 0.0008, 0.9619], ["Y", 0.6128, 0.1689, 0.9338], ["O", 0.8352, 0.3716, 0.8039], ["Y", 0.6586, 0.1362, 0.7864], ["O", 0.3809, 0.7208, 0.6342], ["O", 0.7393, 0.5897, 0.8438], ["O", 0.1455, 0.153, 0.6992], ["O", 0.5513, 0.0089, 0.6355], ["O", 0.3551, 0.698, 0.9597], ["O", 0.1859, 0.264, 0.9169], ["Y", 0.7374, 0.3988, 0.7278], ["O", 0.3075, 0.4778, 0.6934], ["Y", 0.114, 0.7035, 0.7381], ["Y", 0.4757, 0.2163, 0.8354], ["Y", 0.3494, 0.7388, 0.7951], ["O", 0.5738, 0.7028, 0.7409], ["O", 0.3733, 0.1462, 0.9201], ["O", 0.7124, 0.1968, 0.71], ["Y", 0.5759, 0.9541, 0.8563], ["O", 0.8915, 0.9651, 0.9087], ["O", 0.0513, 0.0372, 0.9619], ["Y", 0.9481, 0.8332, 0.938], ["Y", 0.1611, 0.6428, 0.8594], ["O", 0.2567, 0.6275, 0.7545], ["O", 0.5644, 0.2282, 0.7529], ["Y", 0.389, 0.671, 0.7175], ["O", 0.0452, 0.2577, 0.8083], ["O", 0.5944, 0.459, 0.7057], ["O", 0.4515, 0.1045, 0.6806], ["Y", 0.0729, 0.9849, 0.7306], ["Y", 0.9229, 0.0362, 0.7936], ["Ca", 0.8883, 0.265, 0.8416], ["Y", 0.7095, 0.9581, 0.7323], ["O", 0.1081, 0.7436, 0.7837], ["O", 0.4345, 0.343, 0.8048], ["O", 0.0674, 0.5173, 0.6368], ["O", 0.723, 0.8206, 0.959], ["O", 0.6561, 0.2037, 0.8544], ["Y", 0.0099, 0.1266, 0.661], ["Y", 0.2814, 0.509, 0.9343], ["O", 0.9624, 0.4684, 0.7397], ["O", 0.3662, 0.8195, 0.84], ["O", 0.7418, 0.6563, 0.9011], ["O", 0.931, 0.9565, 0.6339], ["O", 0.2716, 0.988, 0.7374], ["O", 0.3597, 0.3545, 0.7485], ["Y", 0.3635, 0.3238, 0.7045], ["O", 0.0371, 0.4918, 0.9589], ["O", 0.8604, 0.9049, 0.7495], ["O", 0.8391, 0.1691, 0.6393], ["Y", 0.9785, 0.5555, 0.922], ["O", 0.7988, 0.1626, 0.9575], ["Y", 0.8957, 0.7925, 0.8669], ["O", 0.6954, 0.7254, 0.6807], ["Y", 0.3185, 0.8449, 0.9328], ["O", 0.7391, 0.5635, 0.7611], ["O", 0.1488, 0.8352, 0.959], ["O", 0.8482, 0.0514, 0.6943], ["Y", 0.2683, 0.402, 0.8191], ["O", 0.173, 0.8358, 0.6378], ["Y", 0.3557, 0.1734, 0.7708], ["Y", 0.0106, 0.6436, 0.6649], ["O", 0.6451, 0.8085, 0.8677], ["O", 0.2121, 0.6398, 0.9071], ["Y", 0.0196, 0.4157, 0.7817], ["O", 0.5904, 0.3088, 0.9636], ["O", 0.0422, 0.7336, 0.8433], ["O", 0.4261, 0.0658, 0.802], ["O", 0.7453, 0.3942, 0.916], ["Ca", 0.8735, 0.61, 0.8042], ["Y", 0.1524, 0.9184, 0.8155], ["Y", 0.7466, 0.4262, 0.8709], ["O", 0.5219, 0.8831, 0.6975], ["Ca", 0.6838, 0.8977, 0.6608], ["O", 0.8557, 0.6496, 0.6359], ["Y", 0.2876, 0.2098, 0.9535], ["Y", 0.6624, 0.5294, 0.6603], ["O", 0.819, 0.4581, 0.6818], ["Y", 0.362, 0.8875, 0.6619], ["O", 0.2614, 0.0936, 0.8481], ["O", 0.5407, 0.9453, 0.7602], ["O", 0.4839, 0.5926, 0.9121], ["O", 0.5462, 0.9584, 0.9056]]}, "structure_after_r2scan": {"lattice_angstrom": [[9.567, 5.524, 0.0], [-9.567, 5.524, 0.0], [0.0, 0.0, 47.031]], "sites_fractional": [["Ga", 0.0098, 0.5013, 0.5992], ["Ga", 0.1659, 0.8329, 0.5992], ["Ga", 0.991, 0.9902, 0.5977], ["Ga", 0.1624, 0.3257, 0.5961], ["Ga", 0.3397, 0.6804, 0.5963], ["Ga", 0.3353, 0.1671, 0.5902], ["Ga", 0.4914, 0.4985, 0.5988], ["Ga", 0.6699, 0.8339, 0.5883], ["Ga", 0.5129, 0.0066, 0.598], ["Ga", 0.6669, 0.3381, 0.5967], ["Ga", 0.8416, 0.6664, 0.5981], ["Ga", 0.8346, 0.1705, 0.5999], ["N", 0.17, 0.6717, 0.5829], ["N", 0.3388, 0.0001, 0.5845], ["N", 0.163, 0.1586, 0.583], ["N", 0.3287, 0.5025, 0.5838], ["N", 0.5057, 0.8398, 0.5812], ["N", 0.4981, 0.3379, 0.5822], ["N", 0.6676, 0.6632, 0.5842], ["N", 0.8337, 0.0051, 0.5822], ["N", 0.6718, 0.1731, 0.5833], ["N", 0.8398, 0.4996, 0.5836], ["N", 0.0024, 0.833, 0.583], ["N", 0.9996, 0.3314, 0.5834], ["Ga", 0.1659, 0.6667, 0.542], ["Ga", 0.3336, 0.9976, 0.5417], ["Ga", 0.1647, 0.1656, 0.541], ["Ga", 0.3324, 0.5005, 0.5422], ["Ga", 0.4988, 0.8341, 0.5402], ["Ga", 0.5015, 0.3354, 0.5408], ["Ga", 0.6672, 0.6637, 0.5414], ["Ga", 0.8355, 0.0037, 0.5408], ["Ga", 0.6683, 0.1678, 0.5421], ["Ga", 0.8354, 0.4998, 0.5423], ["Ga", 0.0006, 0.833, 0.542], ["Ga", 0.999, 0.3335, 0.5422], ["N", 0.0, 0.5, 0.5278], ["N", 0.1667, 0.8333, 0.5278], ["N", 0.0, 0.0, 0.5278], ["N", 0.1667, 0.3333, 0.5278], ["N", 0.3333, 0.6667, 0.5278], ["N", 0.3333, 0.1667, 0.5278], ["N", 0.5, 0.5, 0.5278], ["N", 0.6667, 0.8333, 0.5278], ["N", 0.5, 0.0, 0.5278], ["N", 0.6667, 0.3333, 0.5278], ["N", 0.8333, 0.6667, 0.5278], ["N", 0.8333, 0.1667, 0.5278], ["Ga", 0.0, 0.5, 0.4861], ["Ga", 0.1667, 0.8333, 0.4861], ["Ga", 0.0, 0.0, 0.4861], ["Ga", 0.1667, 0.3333, 0.4861], ["Ga", 0.3333, 0.6667, 0.4861], ["Ga", 0.3333, 0.1667, 0.4861], ["Ga", 0.5, 0.5, 0.4861], ["Ga", 0.6667, 0.8333, 0.4861], ["Ga", 0.5, 0.0, 0.4861], ["Ga", 0.6667, 0.3333, 0.4861], ["Ga", 0.8333, 0.6667, 0.4861], ["Ga", 0.8333, 0.1667, 0.4861], ["N", 0.1667, 0.6667, 0.4725], ["N", 0.3333, 1.0, 0.4725], ["N", 0.1667, 0.1667, 0.4725], ["N", 0.3333, 0.5, 0.4725], ["N", 0.5, 0.8333, 0.4725], ["N", 0.5, 0.3333, 0.4725], ["N", 0.6667, 0.6667, 0.4725], ["N", 0.8333, 1.0, 0.4725], ["N", 0.6667, 0.1667, 0.4725], ["N", 0.8333, 0.5, 0.4725], ["N", 0.0, 0.8333, 0.4725], ["N", 1.0, 0.3333, 0.4725], ["Ga", 0.1667, 0.6667, 0.4309], ["Ga", 0.3333, 1.0, 0.4309], ["Ga", 0.1667, 0.1667, 0.4309], ["Ga", 0.3333, 0.5, 0.4309], ["Ga", 0.5, 0.8333, 0.4309], ["Ga", 0.5, 0.3333, 0.4309], ["Ga", 0.6667, 0.6667, 0.4309], ["Ga", 0.8333, 1.0, 0.4309], ["Ga", 0.6667, 0.1667, 0.4309], ["Ga", 0.8333, 0.5, 0.4309], ["Ga", 0.0, 0.8333, 0.4309], ["Ga", 1.0, 0.3333, 0.4309], ["N", 0.0, 0.5, 0.4173], ["N", 0.1667, 0.8333, 0.4173], ["N", 0.0, 0.0, 0.4173], ["N", 0.1667, 0.3333, 0.4173], ["N", 0.3333, 0.6667, 0.4173], ["N", 0.3333, 0.1667, 0.4173], ["N", 0.5, 0.5, 0.4173], ["N", 0.6667, 0.8333, 0.4173], ["N", 0.5, 0.0, 0.4173], ["N", 0.6667, 0.3333, 0.4173], ["N", 0.8333, 0.6667, 0.4173], ["N", 0.8333, 0.1667, 0.4173], ["Ga", 0.0, 0.5, 0.3757], ["Ga", 0.1667, 0.8333, 0.3757], ["Ga", 0.0, 0.0, 0.3757], ["Ga", 0.1667, 0.3333, 0.3757], ["Ga", 0.3333, 0.6667, 0.3757], ["Ga", 0.3333, 0.1667, 0.3757], ["Ga", 0.5, 0.5, 0.3757], ["Ga", 0.6667, 0.8333, 0.3757], ["Ga", 0.5, 0.0, 0.3757], ["Ga", 0.6667, 0.3333, 0.3757], ["Ga", 0.8333, 0.6667, 0.3757], ["Ga", 0.8333, 0.1667, 0.3757], ["N", 0.1667, 0.6667, 0.3621], ["N", 0.3333, 1.0, 0.3621], ["N", 0.1667, 0.1667, 0.3621], ["N", 0.3333, 0.5, 0.3621], ["N", 0.5, 0.8333, 0.3621], ["N", 0.5, 0.3333, 0.3621], ["N", 0.6667, 0.6667, 0.3621], ["N", 0.8333, 1.0, 0.3621], ["N", 0.6667, 0.1667, 0.3621], ["N", 0.8333, 0.5, 0.3621], ["N", 0.0, 0.8333, 0.3621], ["N", 1.0, 0.3333, 0.3621], ["H", 0.3333, 1.0, 0.3404], ["H", 0.1667, 0.1667, 0.3404], ["H", 0.3333, 0.5, 0.3404], ["H", 0.5, 0.8333, 0.3404], ["H", 0.6667, 0.6667, 0.3404], ["H", 0.6667, 0.1667, 0.3404], ["H", 0.8333, 0.5, 0.3404], ["H", 0.0, 0.8333, 0.3404], ["H", 1.0, 0.3333, 0.3404], ["Ga", 0.003, 0.4982, 0.9964], ["Ga", 0.1609, 0.8298, 0.9977], ["Ga", 0.0029, 0.0024, 0.0004], ["Ga", 0.1616, 0.3372, 0.0022], ["Ga", 0.3373, 0.673, 0.9987], ["Ga", 0.3371, 0.1638, 0.0139], ["Ga", 0.4893, 0.494, 0.9997], ["Ga", 0.6751, 0.8327, 0.9962], ["Ga", 0.4986, 0.9988, 0.9993], ["Ga", 0.663, 0.3318, 1.0], ["Ga", 0.8274, 0.6555, 0.9986], ["Ga", 0.8257, 0.1675, 0.9973], ["N", 0.1672, 0.6679, 0.0125], ["N", 0.3286, 0.9921, 0.0148], ["N", 0.1695, 0.169, 0.015], ["N", 0.3303, 0.5039, 0.0141], ["N", 0.5083, 0.836, 0.0123], ["N", 0.5001, 0.3361, 0.0161], ["N", 0.6619, 0.6598, 0.0122], ["N", 0.8361, 0.0042, 0.0123], ["N", 0.6623, 0.1651, 0.0136], ["N", 0.8348, 0.4952, 0.0129], ["N", 0.994, 0.8296, 0.0125], ["N", 0.9921, 0.3301, 0.0137], ["Ga", 0.1663, 0.6657, 0.054], ["Ga", 0.3327, 0.9936, 0.0565], ["Ga", 0.1631, 0.167, 0.0568], ["Ga", 0.3335, 0.5016, 0.0551], ["Ga", 0.502, 0.8331, 0.054], ["Ga", 0.5046, 0.3384, 0.0571], ["Ga", 0.6667, 0.6667, 0.054], ["Ga", 0.8324, 0.0008, 0.054], ["Ga", 0.6669, 0.1665, 0.0547], ["Ga", 0.835, 0.4999, 0.0542], ["Ga", 0.9989, 0.832, 0.0543], ["Ga", 0.9971, 0.3332, 0.0546], ["N", 0.0, 0.5, 0.0688], ["N", 0.1667, 0.8333, 0.0688], ["N", 0.0, 0.0, 0.0688], ["N", 0.1667, 0.3333, 0.0688], ["N", 0.3333, 0.6667, 0.0688], ["N", 0.3333, 0.1667, 0.0688], ["N", 0.5, 0.5, 0.0688], ["N", 0.6667, 0.8333, 0.0688], ["N", 0.5, 0.0, 0.0688], ["N", 0.6667, 0.3333, 0.0688], ["N", 0.8333, 0.6667, 0.0688], ["N", 0.8333, 0.1667, 0.0688], ["Ga", 0.0, 0.5, 0.1104], ["Ga", 0.1667, 0.8333, 0.1104], ["Ga", 0.0, 0.0, 0.1104], ["Ga", 0.1667, 0.3333, 0.1104], ["Ga", 0.3333, 0.6667, 0.1104], ["Ga", 0.3333, 0.1667, 0.1104], ["Ga", 0.5, 0.5, 0.1104], ["Ga", 0.6667, 0.8333, 0.1104], ["Ga", 0.5, 0.0, 0.1104], ["Ga", 0.6667, 0.3333, 0.1104], ["Ga", 0.8333, 0.6667, 0.1104], ["Ga", 0.8333, 0.1667, 0.1104], ["N", 0.1667, 0.6667, 0.1241], ["N", 0.3333, 1.0, 0.1241], ["N", 0.1667, 0.1667, 0.1241], ["N", 0.3333, 0.5, 0.1241], ["N", 0.5, 0.8333, 0.1241], ["N", 0.5, 0.3333, 0.1241], ["N", 0.6667, 0.6667, 0.1241], ["N", 0.8333, 1.0, 0.1241], ["N", 0.6667, 0.1667, 0.1241], ["N", 0.8333, 0.5, 0.1241], ["N", 0.0, 0.8333, 0.1241], ["N", 1.0, 0.3333, 0.1241], ["Ga", 0.1667, 0.6667, 0.1657], ["Ga", 0.3333, 1.0, 0.1657], ["Ga", 0.1667, 0.1667, 0.1657], ["Ga", 0.3333, 0.5, 0.1657], ["Ga", 0.5, 0.8333, 0.1657], ["Ga", 0.5, 0.3333, 0.1657], ["Ga", 0.6667, 0.6667, 0.1657], ["Ga", 0.8333, 1.0, 0.1657], ["Ga", 0.6667, 0.1667, 0.1657], ["Ga", 0.8333, 0.5, 0.1657], ["Ga", 0.0, 0.8333, 0.1657], ["Ga", 1.0, 0.3333, 0.1657], ["N", 0.0, 0.5, 0.1793], ["N", 0.1667, 0.8333, 0.1793], ["N", 0.0, 0.0, 0.1793], ["N", 0.1667, 0.3333, 0.1793], ["N", 0.3333, 0.6667, 0.1793], ["N", 0.3333, 0.1667, 0.1793], ["N", 0.5, 0.5, 0.1793], ["N", 0.6667, 0.8333, 0.1793], ["N", 0.5, 0.0, 0.1793], ["N", 0.6667, 0.3333, 0.1793], ["N", 0.8333, 0.6667, 0.1793], ["N", 0.8333, 0.1667, 0.1793], ["Ga", 0.0, 0.5, 0.2209], ["Ga", 0.1667, 0.8333, 0.2209], ["Ga", 0.0, 0.0, 0.2209], ["Ga", 0.1667, 0.3333, 0.2209], ["Ga", 0.3333, 0.6667, 0.2209], ["Ga", 0.3333, 0.1667, 0.2209], ["Ga", 0.5, 0.5, 0.2209], ["Ga", 0.6667, 0.8333, 0.2209], ["Ga", 0.5, 0.0, 0.2209], ["Ga", 0.6667, 0.3333, 0.2209], ["Ga", 0.8333, 0.6667, 0.2209], ["Ga", 0.8333, 0.1667, 0.2209], ["N", 0.1667, 0.6667, 0.2345], ["N", 0.3333, 1.0, 0.2345], ["N", 0.1667, 0.1667, 0.2345], ["N", 0.3333, 0.5, 0.2345], ["N", 0.5, 0.8333, 0.2345], ["N", 0.5, 0.3333, 0.2345], ["N", 0.6667, 0.6667, 0.2345], ["N", 0.8333, 1.0, 0.2345], ["N", 0.6667, 0.1667, 0.2345], ["N", 0.8333, 0.5, 0.2345], ["N", 0.0, 0.8333, 0.2345], ["N", 1.0, 0.3333, 0.2345], ["H", 0.3333, 1.0, 0.2562], ["H", 0.1667, 0.1667, 0.2562], ["H", 0.3333, 0.5, 0.2562], ["H", 0.5, 0.8333, 0.2562], ["H", 0.6667, 0.6667, 0.2562], ["H", 0.6667, 0.1667, 0.2562], ["H", 0.8333, 0.5, 0.2562], ["H", 0.0, 0.8333, 0.2562], ["H", 1.0, 0.3333, 0.2562], ["Y", 0.9716, 0.1472, 0.9368], ["Y", 0.5419, 0.5788, 0.8633], ["O", 0.6308, 0.3364, 0.6342], ["O", 0.4685, 0.4977, 0.6372], ["Y", 0.6317, 0.4944, 0.9333], ["O", 0.213, 0.6993, 0.6924], ["O", 0.1209, 0.0488, 0.776], ["O", 0.7392, 0.0434, 0.819], ["Y", 0.6523, 0.8153, 0.9152], ["Y", 0.2643, 0.5113, 0.6512], ["Y", 0.3034, 0.2393, 0.8833], ["O", 0.9637, 0.4493, 0.8723], ["Y", 0.7521, 0.6908, 0.7219], ["Ca", 0.9321, 0.2575, 0.7209], ["Y", 0.4805, 0.0411, 0.7233], ["O", 0.4421, 0.4427, 0.9618], ["O", 0.941, 0.8882, 0.8214], ["O", 0.1552, 0.3184, 0.9641], ["Y", 0.6775, 0.2142, 0.6633], ["O", 0.8288, 0.134, 0.76], ["O", 0.9781, 0.759, 0.711], ["O", 0.8246, 0.6257, 0.9597], ["O", 0.4595, 0.6033, 0.8048], ["O", 0.3071, 0.4195, 0.86], ["Y", 0.5214, 0.5123, 0.7701], ["O", 0.1912, 0.5578, 0.8167], ["O", 0.0313, 0.7575, 0.9036], ["O", 0.5231, 0.3643, 0.8692], ["O", 0.1608, 0.3003, 0.6346], ["O", 0.4703, 0.0027, 0.9614], ["Y", 0.6136, 0.1695, 0.9329], ["O", 0.828, 0.3769, 0.8064], ["Y", 0.6601, 0.1332, 0.7865], ["O", 0.3792, 0.7199, 0.6345], ["O", 0.7449, 0.5986, 0.8459], ["O", 0.1442, 0.1446, 0.6976], ["O", 0.5473, 0.0085, 0.636], ["O", 0.3571, 0.691, 0.9597], ["O", 0.1851, 0.2627, 0.9164], ["Y", 0.735, 0.3941, 0.7277], ["O", 0.2992, 0.4699, 0.6934], ["Y", 0.1151, 0.7083, 0.7376], ["Y", 0.4641, 0.2025, 0.834], ["Y", 0.3834, 0.7468, 0.7949], ["O", 0.5654, 0.6936, 0.7409], ["O", 0.4016, 0.1864, 0.9197], ["O", 0.7097, 0.1934, 0.71], ["Y", 0.5811, 0.9541, 0.8574], ["O", 0.8966, 0.9674, 0.9083], ["O", 0.0527, 0.0348, 0.9618], ["Y", 0.9461, 0.8261, 0.9375], ["Y", 0.1691, 0.6442, 0.8587], ["O", 0.2598, 0.6369, 0.7557], ["O", 0.5621, 0.2207, 0.7535], ["Y", 0.3801, 0.6627, 0.7174], ["O", 0.0418, 0.2696, 0.805], ["O", 0.5906, 0.4541, 0.7054], ["O", 0.4481, 0.1038, 0.6816], ["Y", 0.0659, 0.9777, 0.7287], ["Y", 0.9224, 0.0366, 0.7922], ["Ca", 0.8891, 0.2605, 0.8398], ["Y", 0.7006, 0.9437, 0.7327], ["O", 0.0688, 0.709, 0.783], ["O", 0.4235, 0.3294, 0.8029], ["O", 0.0631, 0.5158, 0.6368], ["O", 0.7282, 0.8344, 0.9593], ["O", 0.6474, 0.1924, 0.8528], ["Y", 0.005, 0.128, 0.6613], ["Y", 0.2845, 0.5046, 0.9328], ["O", 0.96, 0.4641, 0.74], ["O", 0.379, 0.818, 0.8396], ["O", 0.7543, 0.6777, 0.9051], ["O", 0.9319, 0.9584, 0.6342], ["O", 0.26, 0.9655, 0.7368], ["O", 0.354, 0.3393, 0.7458], ["Y", 0.3603, 0.3159, 0.7015], ["O", 0.0316, 0.4942, 0.9585], ["O", 0.8565, 0.8932, 0.7485], ["O", 0.8354, 0.1682, 0.6392], ["Y", 0.9792, 0.5478, 0.9194], ["O", 0.8015, 0.1643, 0.9576], ["Y", 0.9011, 0.7955, 0.8674], ["O", 0.688, 0.7214, 0.6807], ["Y", 0.3206, 0.8345, 0.9331], ["O", 0.7312, 0.5564, 0.7604], ["O", 0.1547, 0.8377, 0.9589], ["O", 0.8454, 0.046, 0.6952], ["Y", 0.2649, 0.399, 0.817], ["O", 0.1717, 0.8337, 0.6378], ["Y", 0.347, 0.1616, 0.7693], ["Y", 0.0066, 0.6424, 0.6655], ["O", 0.651, 0.8083, 0.8675], ["O", 0.2139, 0.6324, 0.9066], ["Y", 0.0262, 0.4638, 0.7847], ["O", 0.6111, 0.3163, 0.9632], ["O", 0.0512, 0.7392, 0.844], ["O", 0.4023, 0.0473, 0.8011], ["O", 0.7458, 0.3931, 0.9121], ["Ca", 0.8568, 0.6328, 0.8037], ["Y", 0.1499, 0.9106, 0.8144], ["Y", 0.7477, 0.4174, 0.8665], ["O", 0.5155, 0.8778, 0.6981], ["Ca", 0.68, 0.8958, 0.6618], ["O", 0.8528, 0.6488, 0.636], ["Y", 0.2874, 0.2136, 0.9528], ["Y", 0.6596, 0.5273, 0.6602], ["O", 0.8146, 0.4558, 0.6817], ["Y", 0.3587, 0.8857, 0.6623], ["O", 0.2528, 0.0896, 0.8486], ["O", 0.5341, 0.9357, 0.7618], ["O", 0.4833, 0.5809, 0.9099], ["O", 0.5441, 0.9531, 0.906]]}, "definitions": "The barrier for holes is the channel's valence edge less the insulator's, and that for electrons is the insulator's conduction edge less the channel's. By our own rule, the glass's valence edge passes over one filled level for every 20 anions, which in oxides usually puts it 0.2 to 0.7 eV under the highest, and with nitrogen can put it further. Its conduction edge passes over up to as many empty levels that are spread over fewer than ten atoms.", "run_times": ["r²SCAN and HSE06 on the channel's crystal (4 atoms): 11 s on 16 vCPUs (Intel Xeon).", "melt, quench and vibrations of the glass with PET-MAD, 6 runs (98 atoms): 1,443 to 2,080 s each on 4 vCPUs (AMD EPYC).", "r²SCAN relaxation of the glass in the DFT code, 6 runs (98 atoms): 178 to 761 s each on 16 vCPUs (Intel Xeon).", "levels of the glass in the DFT code, once with HSE06 and twice with dielectric-dependent PBE0, 6 runs (98 atoms): 370 to 592 s each on 16 vCPUs (Intel Xeon).", "melt and quench of the insulator on the channel with PET-MAD, 10 runs (280 atoms): 638 to 1,789 s each on 16 vCPUs (AMD EPYC, Intel Xeon).", "r²SCAN relaxation of the stack in the DFT code, 10 runs (370 atoms): 399 to 943 s each on 16 vCPUs (Intel Xeon)."]}